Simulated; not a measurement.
{"subject": "Diffusion of one Ni adatom on bare monoclinic HfO₂(-111)", "series": ["Adatoms on bare monoclinic HfO₂(-111), in which the adatom changes", "Ni adatoms on bare faces of compounds and semiconductors, in which the substrate changes"], "substrate": "The cell has Hf₃₆O₇₂ and one adatom, in 11.87 × 12.09 Å at 114°, and is 24.3 Å high. The slab was cut from the bulk crystal, with 3 trilayers, of which the lowest is held. Its back is bare. Its lattice constants are r²SCAN+rVV10's. The clean slab was relaxed in each semilocal method, also from one random shake, which found nothing lower by over 0.02 eV.", "method": {"r²SCAN+rVV10": "Plane-wave PAW in the DFT code, with a cutoff of 570 eV (the middle of a smooth one), 2 × 2 k-points centred on Γ, Gaussian smearing of 0.01 eV extrapolated to zero, and a dipole correction. Spin is collinear, with a free moment. Each site and saddle is converged to 0.03 eV/Å on DFT's own forces, and each saddle's DFT curvature along its path is negative or nearly zero, unless a doubt says otherwise. Forces had an SCF tolerance of 1e-6 eV an atom, which is looser than the default. Each energy had the default, and the program's search for lower electronic states.", "rev-vdW-DF2": "Converged in the same way in the same cell, with a cutoff of 510 eV. Its points began at r²SCAN+rVV10's, and it had no search of its own for other sites or paths.", "PBEsol": "Converged in the same way in the same cell, with a cutoff of 510 eV. Its points began at r²SCAN+rVV10's, and it had no search of its own for other sites or paths.", "HSE06+D3(BJ)": "Single points on r²SCAN+rVV10's structures, at 510 eV, with the search for lower electronic states. D3 has its published weights, under which its coefficients can jump along a path, so the barriers are HSE06's without it. Only each route's highest saddle was repeated.", "search": "The learned potential PET-OMat-S v1.0.0 and then PET-MAD-S v1.6.0, corrected to this case's 142 r²SCAN+rVV10 points, proposed the structures. From 31 unlike places it found 12 sites and traced 32 paths between sites. Exchange with the surface's atoms isn't covered. Every energy here is DFT's, but which sites a saddle joins, and the stability of each point in other directions, rest on that corrected potential. Routes that stop at a minimum beneath the surface weren't sought.", "left_out": "The energies have no zero-point or thermal part, and no spin–orbit coupling. The cell is neutral, and the surface has no defects but those named."}, "known_errors": ["Against 87 measured barriers on flat faces, mostly of metals, r²SCAN+rVV10's median error is 26% (0.08 eV), more often too high than too low, which misses our mark of 20%. Between cases that share an adatom or a substrate and differ by over 0.1 eV, it has the right order in 169 of 186 pairs, with a mean error of 47% of the mean difference. The measurements have errors too, and those of different laboratories sometimes differ severalfold. Only 9 of them aren't on metals (Ge(001), Si(001), TiO2(110), graphene), and there the median error is 31% (0.09 eV), or 26% in PBEsol.", "Against 26 measured adsorption energies of metal atoms, nearly all on metals, r²SCAN+rVV10's median error is 26% (0.53 eV; always guessing the measured median gives 15%), and it binds too strongly in 21. That misses our mark of 10%.", "A harder search from other starts, begun on another potential, was made for 19 random cases of this sort (4 slower ones, on the less symmetric faces above all, had not ended, and may do worse). It changed 1 of 18 barriers by over 0.03 eV (+0.12 eV), and 3 more had a value in only one of the searches. Rearranged structures are only met by chance, and it met one over 0.1 eV below the usual search's lowest in 4 of those cases. In one its lowest site was 0.1 eV (3%) lower.", "Thicker or wider slabs of this sort weren't tried with an adatom."], "meanings": "An adsorption energy is from the clean slab and the free atom, and is negative where the atom binds. A barrier for hopping is the highest saddle on the lowest route that was found from the adatom's lowest site to a copy of it, less that site's energy. A structure counts as rearranged, and not as a site, if an atom of the slab has left its place, or if the adatom lies over 2 Å below where it would touch the slab from above (by covalent radii).", "doubts": ["Some of these results are doubtful; see the notes after them."], "energies_eV": {"barrier for hopping, in the easiest direction": {"r²SCAN+rVV10": 1.143, "rev-vdW-DF2": 1.001, "PBEsol": 1.361, "HSE06": 0.596}, "barrier for hopping, in any other direction": {"r²SCAN+rVV10": 1.349, "rev-vdW-DF2": 1.094, "PBEsol": 1.384, "HSE06": 1.165}, "adsorption energy": {"r²SCAN+rVV10": -2.683, "rev-vdW-DF2": -2.801, "PBEsol": -3.428, "HSE06+D3(BJ)": -1.884}}, "agreement_between_methods": ["The barrier for hopping spans 0.765 eV among these 4 methods, or 75% of their mean size.", "The adsorption energy spans 1.544 eV among these 4 methods, or 57% of their mean size.", "In PBEsol the saddle that is given here for another direction is the lower one, so there it gives the easiest direction's barrier.", "They agree on the sign of each energy that more than one of them gives."], "rates_per_second": {"about": "At 25, 100, 250 and 400 °C, for crossing one copy of that saddle from the site that its barrier counts from, by transition-state theory with no tunnelling or recrossing. Every method takes r²SCAN+rVV10's prefactors, which treat the adatom alone, on a held slab, as a quantum harmonic oscillator. The prefactors haven't been checked against measurements, and an error of 0.1 eV in a barrier changes a rate 49-fold at 25 °C and 5.6-fold at 400 °C.", "hopping, in the easiest direction": {"prefactor": "1.5e13, 1.5e13, 1.4e13, 1.4e13 (from vibrations of 5.0, 6.9 and 8.7 THz at the site, and 2.7 and 7.9 THz across the saddle)", "r²SCAN+rVV10": "7.2e-7, 5.3e-3, 1.4e2, 3.9e4", "rev-vdW-DF2": "1.8e-4, 4.4e-1, 3.2e3, 4.5e5", "PBEsol": "1.5e-10, 6.0e-6, 1.1e0, 9.1e2", "HSE06": "1.3e3, 1.3e5, 2.6e7, 4.8e8", "fastest_over_slowest": "8.5e12, 2.1e10, 2.3e7, 5.3e5"}, "hopping, in any other direction": {"prefactor": "1.2e13, 1.2e13, 1.1e13, 1.1e13 (from vibrations of 5.0, 6.9 and 8.7 THz at the site, and 4.0 and 6.7 THz across the saddle)", "r²SCAN+rVV10": "1.9e-10, 7.0e-6, 1.1e0, 8.9e2", "rev-vdW-DF2": "3.9e-6, 2.0e-2, 3.3e2, 7.2e4", "PBEsol": "4.9e-11, 2.4e-6, 5.3e-1, 4.9e2", "HSE06": "2.4e-7, 2.1e-3, 6.8e1, 2.1e4", "fastest_over_slowest": "8.0e4, 8.3e3, 6.2e2, 1.5e2"}}, "routes_in_r²SCAN+rVV10": {"barrier for hopping, in the easiest direction": "On the corrected potential the route has 5 moves, of 3.1, 0.9, 2.3, 1.9 and 0.8 Å, and advances by (-6.3, -3.7) Å.", "barrier for hopping, in any other direction": "On the corrected potential the route has 6 moves, of 1.6, 1.6, 1.2, 1.9, 1.6 and 0.8 Å, and advances by (5.6, -3.7) Å."}, "sites_and_saddles_in_r²SCAN+rVV10": {"lowest site": {"nearest_neighbours_A": "1 O at 1.89, 1 O at 1.94, 1 O at 2.09, 1 Hf at 2.33, 1 Hf at 2.62", "height_over_the_clean_slab's_outermost_atom_A": -0.05, "most_displaced_atom_of_the_slab": "O, by 0.89 Å", "adatom's_Bader_charge_e": 0.26, "adatom's_Hirshfeld_moment_muB": 0.0, "highest_filled_and_lowest_empty_level_at_the_sampled_k_points_from_the_vacuum_eV": {"r²SCAN+rVV10": [-4.81, -2.54], "HSE06+D3(BJ)": [-5.28, -2.12]}, "atoms_around_the_adatom_A": "Ni 0.00 0.00 0.00; O -1.53 1.12 0.04; O 1.40 -1.08 -0.79; O 1.44 1.51 0.06; Hf -0.68 -1.93 -1.11; Hf -0.11 2.47 -0.86; Hf 2.53 0.66 -1.38; O 0.88 1.61 -2.43; O -2.60 -1.10 -1.76; Hf -3.10 0.92 -1.26; O 0.59 -3.51 -1.00; O -0.59 -1.91 -3.12; O -1.88 2.44 -2.13; O -1.92 -3.34 -0.34; Hf 2.50 -2.82 -1.38"}, "saddle of the hop in the easiest direction": {"energy_over_the_lowest_site_eV": 1.143, "nearest_neighbours_A": "1 O at 1.78, 1 Hf at 2.69", "height_over_the_clean_slab's_outermost_atom_A": 1.34, "most_displaced_atom_of_the_slab": "O, by 0.29 Å", "adatom's_Bader_charge_e": 0.08, "adatom's_Hirshfeld_moment_muB": 0.24, "highest_filled_and_lowest_empty_level_at_the_sampled_k_points_from_the_vacuum_eV": {"r²SCAN+rVV10": [-4.16, -2.89], "HSE06+D3(BJ)": [-4.4, -2.5]}, "adatom's_rough_share_of_the_motion_along_the_path": 0.91, "atoms_around_the_adatom_A": "Ni 0.00 0.00 0.00; O 0.19 -1.18 -1.32; Hf -1.48 -0.31 -2.23; O -0.22 1.30 -2.56; O -2.59 1.58 -1.79; Hf 1.20 -2.07 -2.83; Hf 1.74 1.86 -2.76; O -2.65 -2.22 -1.88; O 2.18 -0.13 -3.29; O -0.53 -1.22 -3.79; O 3.03 -2.13 -1.80"}, "saddle of the hop in another direction": {"energy_over_the_lowest_site_eV": 1.349, "nearest_neighbours_A": "1 O at 1.92, 1 O at 2.36, 1 Hf at 2.38", "height_over_the_clean_slab's_outermost_atom_A": 0.57, "most_displaced_atom_of_the_slab": "O, by 0.22 Å", "adatom's_Bader_charge_e": 0.16, "adatom's_Hirshfeld_moment_muB": 0.0, "highest_filled_and_lowest_empty_level_at_the_sampled_k_points_from_the_vacuum_eV": {"r²SCAN+rVV10": [-4.68, -3.12], "HSE06+D3(BJ)": [-5.05, -2.67]}, "adatom's_rough_share_of_the_motion_along_the_path": 0.62, "atoms_around_the_adatom_A": "Ni 0.00 0.00 0.00; O 0.49 1.66 -0.84; O 0.49 -2.11 -0.95; Hf 1.84 -0.28 -1.49; O -0.04 -0.15 -2.77; Hf -1.31 -1.66 -1.97; Hf -1.29 1.73 -2.01; O -2.52 0.10 -1.92; O -2.39 2.51 -0.57; O 3.35 -1.13 -0.59; O 2.98 1.44 -1.51; Hf 1.77 3.18 -1.70; O -3.22 -2.22 -1.46"}}, "clean_surface": {"band_edges_on_a_Γ_centred_2x2_mesh_from_the_vacuum_eV": {"r²SCAN+rVV10": [-6.84, -2.36], "HSE06+D3(BJ)": [-7.53, -1.91]}, "the_same_at_the_k_points_of_the_adatom's_runs,_which_can_miss_the_edges": {"r²SCAN+rVV10": [-6.84, -2.36], "HSE06+D3(BJ)": [-7.53, -1.91]}}, "free_atom": {"moment_muB": {"r²SCAN+rVV10": 2.0, "rev-vdW-DF2": 2.0, "PBEsol": 2.0, "HSE06+D3(BJ)": 2.0}}, "notes_on_the_results": {"doubts": ["The search in r²SCAN+rVV10 ended with a site or path that DFT hadn't converged and that might change a barrier.", "For the free atom, the program warned in rev-vdW-DF2 that it couldn't confirm the electronic state as the lowest."]}, "run_times": ["r²SCAN+rVV10 relaxation of a clean slab (108 atoms): 314 s on 16 vCPUs (AMD EPYC).", "search for sites and paths on the learned potential PET-OMat-S v1.0.0 (109 atoms): 2,018 s on 16 vCPUs (AMD EPYC).", "r²SCAN+rVV10 single points that steer the search in the DFT code, 32 runs (109 atoms): 437 to 3,347 s each on 16 vCPUs (AMD EPYC, AMD EPYC 9755, Intel Xeon, Intel Xeon 6975P-C, Intel Xeon Platinum 8375C, Intel Xeon Platinum 8488C).", "search for sites and paths on the learned potential PET-MAD-S v1.6.0, corrected to the DFT points so far, 6 runs (109 atoms): 3,728 to 5,115 s each on 16 vCPUs (AMD EPYC, Intel Xeon).", "r²SCAN+rVV10 points that settle a minimum, and its search for lower states, in the DFT code, 2 runs (109 atoms): 1,099 to 2,001 s each on 16 vCPUs (AMD EPYC, AMD EPYC 9755).", "r²SCAN+rVV10 points that settle a saddle, and its search for lower states, in the DFT code, 10 runs (109 atoms): 2,371 to 14,193 s each on 16 vCPUs (AMD EPYC, AMD EPYC 9755, Intel Xeon, Intel Xeon 6975P-C).", "r²SCAN+rVV10 points that settle a saddle, and its search for lower states, in the DFT code (109 atoms): 18,310 s on 32 vCPUs (AMD EPYC).", "r²SCAN+rVV10 points that settle a saddle, and its search for lower states, in the DFT code (109 atoms): 558 s on one H100.", "r²SCAN+rVV10 single point of a clean slab, with the search for lower states, in the DFT code (108 atoms): 227 s on 16 vCPUs (AMD EPYC).", "r²SCAN+rVV10 states of a free atom in the DFT code (1 atoms): 123 s on 8 vCPUs (AMD EPYC).", "r²SCAN+rVV10 single point of a clean slab, for its band edges, in the DFT code (108 atoms): 9 s on one H200.", "r²SCAN+rVV10 single points for the adatom's vibrations in the DFT code, 3 runs (109 atoms): 24 to 52 s each on one H100.", "rev-vdW-DF2 relaxation of a clean slab, 2 runs (108 atoms): 100 to 185 s each on 16 vCPUs (AMD EPYC, Intel Xeon 6975P-C).", "rev-vdW-DF2 single point of a clean slab, with the search for lower states, in the DFT code (108 atoms): 292 s on 16 vCPUs (Intel Xeon).", "rev-vdW-DF2 states of a free atom in the DFT code (1 atoms): 324 s on 8 vCPUs (AMD EPYC).", "rev-vdW-DF2 points that settle a minimum, and its search for lower states, in the DFT code (109 atoms): 56 s on one H100.", "rev-vdW-DF2 points that settle a saddle, and its search for lower states, in the DFT code, 3 runs (109 atoms): 49 to 84 s each on one H100.", "PBEsol relaxation of a clean slab, 2 runs (108 atoms): 100 to 491 s each on 16 vCPUs (Intel Xeon, Intel Xeon 6975P-C).", "PBEsol single point of a clean slab, with the search for lower states, in the DFT code (108 atoms): 836 s on 16 vCPUs (Intel Xeon).", "PBEsol states of a free atom in the DFT code (1 atoms): 27 s on 8 vCPUs (AMD EPYC).", "PBEsol points that settle a minimum, and its search for lower states, in the DFT code (109 atoms): 55 s on one H100.", "PBEsol points that settle a saddle, and its search for lower states, in the DFT code, 3 runs (109 atoms): 75 to 102 s each on one H100.", "HSE06+D3(BJ) single point of a clean slab, with the search for lower states, in the DFT code (108 atoms): 1,748 s on 32 vCPUs (AMD EPYC).", "HSE06+D3(BJ) states of a free atom in the DFT code (1 atoms): 253 s on 8 vCPUs (AMD EPYC).", "HSE06+D3(BJ) single point of a clean slab, for its band edges, in the DFT code (108 atoms): 179 s on 32 vCPUs (AMD EPYC).", "HSE06+D3(BJ) single points, with the search for lower states, in the DFT code (109 atoms): 362 s on one H100."]}